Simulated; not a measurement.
{"property": "formation energy and charge levels of a defect in a 2D semiconductor or insulator", "host": "monolayer GaS (GaSe type)", "formula": "GaS", "defect": "an adatom of Co", "symbol": "Co_ad", "series": ["Adatoms on monolayer GaS, with what is put in changing", "Monolayers with Co as an adatom, with the host changing"], "method": "Plane-wave PAW DFT in our DFT code, on a free-standing monolayer that repeats only in its plane, with no symmetry and no vibrations. r²SCAN+rVV10 made 112 rough relaxations in a cell of 48 sites at one k-point, from different sites, remade bonds, random moves and net spins, and from the lowest neutral shapes among 120 relaxations in a learned potential. The search had no starts from the learned potential PET-MAD. In 3,051 other cases its starts gave a neutral form over 0.1 eV (4% of a typical gap) below the other first starts' in 1.0%, and such a form of another defect in 2.4%. That test covered only neutral states. r²SCAN+rVV10 relaxed the lowest few at each charge in the main cell of 144 sites at Γ, and HSE06, which has no dispersion here, relaxed the lowest few of those, and each charge's shape at the next. r²SCAN+rVV10 also tried HSE06's lowest. rev-vdW-DF2 relaxed only r²SCAN+rVV10's lowest, or failing that HSE06's. Each of these three functionals has its own lattice, which is held. Forces were brought under 0.025 eV/Å. The charges from −2 to +2 were tried. The screened hybrid is a single point on HSE06's structure. It is r²SCAN with a share of exact exchange that follows the sheet's calculated screening, from 15% at short range to 100% at long range. Spin–orbit coupling is only in the values that name it, which are single points with any moment along the normal. Each listed charge's lowest state in the main cell was tested by our DFT code's search for lower electronic states. A charged cell is corrected to a lone defect by our own form of the dielectric-slab correction (after Komsa and others, Phys. Rev. X 4, 031044), with r²SCAN+rVV10's static polarisabilities and the far atoms' potentials.", "lab_check_and_known_error": "This kind missed its lab check for levels, sites and ionisation energies, and passed it for the type of doping. The levels were measured by tunnelling in Mo and W dichalcogenides on substrates, while these sheets are free, and are themselves uncertain by 0.1 to 0.35 eV. With spin–orbit shifts added, HSE06's one-electron levels missed 21 measured depths by 0.30 eV on average (14% of the gap, against a mark of 10%), mostly by being shallower, and ordered 87% of clearly different pairs rightly. Its charge transition levels missed 12 by 0.29 eV (15%), the screened hybrid's by 0.27 (14%), and both ordered only 55% rightly. HSE06 had the measured type of doping in 24 of 26 cases, and the site, shape or spin in 10 of 14, some of them measured on thicker crystals, and two hosts' ionisation energies missed by 3% on average. Before doubtful measurements were set aside those were 25 of 29, 10 of 15 and, for three hosts, 6%. No formation energy was checked against a measurement. In r²SCAN+rVV10, and mostly in Mo and W dichalcogenides, a cell about twice as large moved formation energies and levels by 0.02 eV on average (under 1% of the mean energy or gap), though a shallow carrier's can move by 0.2. In that functional VASP repeated 49 formation energies to 0.02 eV on average (0.7% of their mean size), and 99 levels to under 0.01 eV (0.3% of the gap). In 59 cases from across this kind, a search with three times the starts found an HSE06 state that was over 0.1 eV lower (4% of a typical gap) at 10 of 195 charges, by up to 0.85 eV, though at none in a Mo or W dichalcogenide.", "definitions": "A defect counts as named while its guests stay near their sites and no other atom leaves its own by most of a bond. Other defects of the same atoms, such as swaps, weren't searched in full. Charge transition levels are thermodynamic, between the lowest shapes and spins found at each charge, and include the weakly screened energy of charging a sheet in vacuum. Of the band gaps, only the screened hybrid's and G₀W₀'s have that energy too, so a level just beyond another method's edge (a negative depth) can be inside a free sheet's gap. The screened hybrid's depths can be a few tenths of an eV too large, as its gap is mostly wider than G₀W₀'s and lacks spin–orbit coupling. A substrate or a dielectric would narrow the gap, and make donors and acceptors shallower. A carrier spreads over the cell if its mean weight on the outer half of the atoms is over 60% of that on all. A charge that is only such a carrier isn't counted, and a method that doesn't hold a charge has no value for its levels. A defect that is positive at mid-gap acts as a donor, and one that is negative as an acceptor, while a neutral one may still be a deep trap. There two charges are given where a level lies within 0.1 eV, and a neutral defect's spread carrier counts as given up. The screening length is 2π times the in-plane polarisability. One-electron levels are Kohn–Sham eigenvalues above that method's valence band, aligned by the far atoms with no charge correction. They're among the ten bands on either side of the last filled one, less those that spread over the cell. Without spin or spin–orbit coupling each holds two electrons. HSE06's solid reservoirs have r²SCAN+rVV10's cells, which are scaled to its own minimum unless they hold layers, chains or molecules. In a limit that is rich in one of the host's elements, the monolayer sets the other's, and no further compound is considered. A method in which the monolayer is unstable against its elements has no such limits. Heights count from the bent sheet, and nearest atoms are in Å from the defect's middle, with z along the normal. Moments are Hirshfeld's. A small v is a vacancy.", "notes": ["The functionals differ over magnetic metals, and HSE06 suits them least, so formation energies from metallic Co are less sure, though the levels don't rest on that. In HSE06, r²SCAN+rVV10 and rev-vdW-DF2 that metal has 2.0, 1.7 and 1.6 μB, and a cohesion of 3.2, 4.9 and 5.2 eV an atom.", "In HSE06 neutral Co_ad is metastable, since a separate search found the same atom 1.08 eV lower inside the layer. No barrier between them was calculated.", "Co_ad(0) is counted, in r²SCAN+rVV10 and the runs that start from it, with another shape. There: One Co lies 0.07 Å beyond the sheet's outer plane of atoms, in a hollow, with 3 S at 2.12, 2.24 and 2.32 Å and 3 Ga at 2.28, 2.38 and 2.61 Å. Of the host's atoms, these have drawn apart: Ga–S from 2.33 to 2.84 Å.", "Co_ad(0) has another spin within 0.05 eV in HSE06, so its spin is undecided.", "Co_ad(0) has opposed moments in HSE06, which favours them, so it may be a broken-symmetry stand-in for the true spin state. Its largest moment is 1.9 μB there, and 1.1 in r²SCAN+rVV10.", "Co_ad(-1) is counted, in r²SCAN+rVV10 and the runs that start from it, with a net spin of 0 μB and another shape. There: One Co lies 2.27 Å from the sheet's middle plane, in a hollow, with 3 S at 2.20 Å and 3 Ga at 2.31 Å.", "In HSE06 the level to the charge -2 lies well inside the conduction band, and isn't listed."], "host_values": {"lattice_constants_Å": {"HSE06": [3.598], "r²SCAN+rVV10": [3.577], "rev-vdW-DF2": [3.61]}, "bonds_in_HSE06_Å": {"Ga–S": [2.33], "Ga–Ga": [2.46]}, "band_gap_eV": {"HSE06": 3.24, "screened hybrid": 4.29, "r²SCAN+rVV10": 2.81, "rev-vdW-DF2": 2.43, "r²SCAN+rVV10 with spin–orbit coupling": 2.8, "G₀W₀ from r²SCAN, on HSE06's structure": 4.25}, "valence_band_from_the_vacuum_eV": {"HSE06": -6.78, "screened hybrid": -7.34, "r²SCAN+rVV10": -6.49, "rev-vdW-DF2": -6.45, "r²SCAN+rVV10 with spin–orbit coupling": -6.49}, "static_screening_length_in_r²SCAN+rVV10_Å": 32.8, "carriers_trapped_by_the_perfect_sheet": {"about": "In the same cells and methods, the sheet with no defect was searched for a pair of holes or of electrons that traps itself, from joined atoms and broken bonds, and in HSE06 for a single carrier, from a few distortions. A positive depth means that they are lower trapped than in the band, and a negative one that the state is metastable. No barrier to trapping was calculated, and none of this was checked against a measurement.", "states": [{"carriers": "two electrons", "structure_in_HSE06": "Of the host's atoms, these have drawn together: Ga–Ga from 4.36 to 2.71 Å. Of the host's atoms, these have drawn apart: Ga–S from 2.33 to 3.26 Å and Ga–S from 2.33 to 3.27 Å.", "transition": "(0/-2)", "below_the_conduction_band_eV": {"HSE06": -0.64, "screened hybrid": -0.13, "r²SCAN+rVV10": -0.77}}, {"carriers": "a hole", "structure_in_HSE06": "No bond is made or broken. The largest moment is 0.12 μB, on Ga.", "transition": "(+1/0)", "above_the_valence_band_eV": {"HSE06": -0.27, "screened hybrid": 0.25}}, {"carriers": "two holes", "structure_in_HSE06": "Of the host's atoms, these have drawn apart: Ga–Ga from 2.46 to 4.32 Å.", "transition": "(+2/0)", "above_the_valence_band_eV": {"HSE06": -0.43, "screened hybrid": 0.01, "r²SCAN+rVV10": -0.83}}]}, "formation_energy_eV_per_formula_unit": {"HSE06": -1.55, "r²SCAN+rVV10": -1.46, "rev-vdW-DF2": -1.28}}, "formation_energy_when_neutral_eV": {"caution": "Some of these results are doubtful; see the notes after them.", "from hcp Co": {"HSE06": 2.31, "r²SCAN+rVV10": 2.8, "rev-vdW-DF2": 2.57}, "notes_on_the_results": {"caution": ["At the charge 0, r²SCAN+rVV10 has another shape or spin than HSE06, and rev-vdW-DF2 starts from that."]}}, "energy_released_as_the_free_neutral_atom_joins_the_sheet_eV": {"HSE06": 0.93, "r²SCAN+rVV10": 2.09, "rev-vdW-DF2": 2.6}, "charge_with_the_Fermi_level_at_mid_gap": {"HSE06": "+1", "screened hybrid": "+1", "r²SCAN+rVV10": "+1 or 0", "rev-vdW-DF2": "0"}, "charges_stable_within_the_gap": {"HSE06": [1, 0, -1], "screened hybrid": [1, 0, -1]}, "charge_transition_levels": [{"transition": "(+2/+1)", "from_the_vacuum_eV": {"HSE06": -7.4, "screened hybrid": -7.52, "r²SCAN+rVV10": -7.53, "rev-vdW-DF2": -7.53, "r²SCAN+rVV10 with spin–orbit coupling": -7.53}, "above_the_valence_band_eV": {"HSE06": -0.62, "screened hybrid": -0.18, "r²SCAN+rVV10": -1.03, "rev-vdW-DF2": -1.08, "r²SCAN+rVV10 with spin–orbit coupling": -1.04}, "below_the_conduction_band_eV": {"HSE06": 3.86, "screened hybrid": 4.47, "r²SCAN+rVV10": 3.84, "rev-vdW-DF2": 3.51, "r²SCAN+rVV10 with spin–orbit coupling": 3.84}, "notes_on_the_results": {"caution": ["In HSE06 and the screened hybrid the perfect sheet's own level for trapped holes is deeper than this one or within 0.2 eV of it, so in this step the defect holds them little better, if at all."]}}, {"transition": "(+1/0)", "caution": "Some of these results are doubtful; see the notes after them.", "from_the_vacuum_eV": {"HSE06": -4.65, "screened hybrid": -4.77, "r²SCAN+rVV10": -5.12, "rev-vdW-DF2": -5.79, "r²SCAN+rVV10 with spin–orbit coupling": -5.13}, "above_the_valence_band_eV": {"HSE06": 2.12, "screened hybrid": 2.56, "r²SCAN+rVV10": 1.37, "rev-vdW-DF2": 0.65, "r²SCAN+rVV10 with spin–orbit coupling": 1.36}, "below_the_conduction_band_eV": {"HSE06": 1.12, "screened hybrid": 1.73, "r²SCAN+rVV10": 1.44, "rev-vdW-DF2": 1.78, "r²SCAN+rVV10 with spin–orbit coupling": 1.44}, "notes_on_the_results": {"caution": ["At the charge 0, r²SCAN+rVV10 has another shape or spin than HSE06, and rev-vdW-DF2 starts from that."]}}, {"transition": "(0/-1)", "from_the_vacuum_eV": {"HSE06": -4.27, "screened hybrid": -4.28, "r²SCAN+rVV10": -4.13, "rev-vdW-DF2": -4.57, "r²SCAN+rVV10 with spin–orbit coupling": -4.13}, "above_the_valence_band_eV": {"HSE06": 2.5, "screened hybrid": 3.05, "r²SCAN+rVV10": 2.37, "rev-vdW-DF2": 1.88, "r²SCAN+rVV10 with spin–orbit coupling": 2.36}, "below_the_conduction_band_eV": {"HSE06": 0.73, "screened hybrid": 1.24, "r²SCAN+rVV10": 0.44, "rev-vdW-DF2": 0.55, "r²SCAN+rVV10 with spin–orbit coupling": 0.44}, "notes_on_the_results": {"caution": ["At the charge 0, r²SCAN+rVV10 has another shape or spin than HSE06, and rev-vdW-DF2 starts from that. At the charge -1, r²SCAN+rVV10 has another shape or spin than HSE06, and rev-vdW-DF2 starts from that."]}}], "agreement_of_the_methods": "HSE06, r²SCAN+rVV10 and rev-vdW-DF2 agree on the sign of the formation energy from the elements, and span 0.49 eV, or 17% of the largest. HSE06, screened hybrid, r²SCAN+rVV10 and rev-vdW-DF2 disagree on its charge at mid-gap, though a level lies close to there. From the vacuum, the 4 functionals' (+2/+1) levels span 0.13 eV, or 4% of HSE06's gap. From the vacuum, the 4 functionals' (+1/0) levels span 1.14 eV, or 35% of HSE06's gap. From the vacuum, the 4 functionals' (0/-1) levels span 0.44 eV, or 14% of HSE06's gap.", "states": [{"charge": 2, "method": "HSE06", "net_spin_μB": 3, "structure": "One Co lies 1.14 Å beyond the sheet's outer plane of atoms, in a hollow, with 3 S at 2.31 Å.", "largest_moments_μB": ["Co 2.64", "S 0.07", "S 0.07", "S 0.07"], "Bader_charges_e": ["Co +1.07"], "one_electron_levels_in_the_gap_eV": {"HSE06": ["2.30: up, empty, 42% on Co, 30% on Ga, 28% on S", "2.95 (×2): up, empty, 61% on Ga, 37% on S", "1.52: down, empty, 86% on Co, 9% on S", "1.59 (×2): down, empty, 74% on Co, 16% on S, 11% on Ga", "2.67: down, empty, 44% on Ga, 30% on S, 26% on Co", "2.96 (×2): down, empty, 61% on Ga, 37% on S"], "r²SCAN+rVV10 with spin–orbit coupling": ["0.47: empty", "0.63: empty", "0.68: empty", "1.95: empty", "2.30: empty", "2.52 (×4): empty", "2.77 (×2): empty"]}, "charge_correction_eV": 3.31, "nearest_atoms": ["Co 0.00 0.00 3.34", "S 1.73 1.00 2.18", "S 0.00 -2.00 2.18", "S -1.74 1.00 2.18", "Ga 1.89 -1.09 1.04", "Ga 0.00 2.19 1.04", "Ga -1.90 -1.09 1.04"]}, {"charge": 1, "method": "HSE06", "net_spin_μB": 2, "structure": "One Co lies 1.16 Å beyond the sheet's outer plane of atoms, in line with a site of Ga along the normal, with 3 S at 2.35 Å and 1 Ga at 2.46 Å.", "largest_moments_μB": ["Co 1.93"], "Bader_charges_e": ["Co +0.66"], "one_electron_levels_in_the_gap_eV": {"HSE06": ["3.04: up, empty, 49% on Ga, 33% on S, 18% on Co", "3.12: down, empty, 57% on Ga, 37% on S, 6% on Co"], "r²SCAN+rVV10 with spin–orbit coupling": ["0.08 (×2): filled", "0.11: filled", "2.55 (×3): empty", "2.68 (×5): empty"]}, "charge_correction_eV": 0.85, "nearest_atoms": ["Co 0.00 0.00 3.38", "S 0.00 2.04 2.21", "S 1.77 -1.02 2.20", "S -1.77 -1.02 2.21", "Ga 0.00 0.00 0.92"], "next_states_found": [{"higher_by_eV": {"HSE06": 0.19}, "net_spin_μB": 2, "structure": "One Co lies 1.30 Å beyond the sheet's outer plane of atoms, in a hollow, with 3 S at 2.40 Å."}]}, {"charge": 0, "method": "HSE06", "net_spin_μB": 1, "structure": "One Ga lies 0.48 Å inwards and 0.87 Å sideways from a site of Ga, with 1 Co at 2.41 Å, 1 Ga at 2.42 Å and 2 S at 2.52 Å. From it, that site's other neighbours are 1 S at 3.62 Å. One Co lies 1.72 Å outwards and 0.10 Å sideways from a site of Ga, with 3 S at 2.24 and 2.30 (×2) Å and 1 Ga at 2.41 Å.", "largest_moments_μB": ["Co 1.92", "Ga -0.31", "Ga -0.12", "S -0.06", "Ga -0.06", "Ga -0.06"], "Bader_charges_e": ["Ga +0.43", "Co +0.60"], "one_electron_levels_in_the_gap_eV": {"HSE06": ["2.60: up, empty, 64% on Ga, 35% on S", "0.04 (×2): down, filled, 55% on S, 30% on Ga, 17% on Co", "1.56: down, filled, 63% on Ga, 35% on S"], "r²SCAN+rVV10 with spin–orbit coupling": ["0.09: filled", "0.12: filled", "0.21: filled", "0.31: filled", "0.50: filled", "0.56: filled", "0.79: filled", "1.10: filled", "2.30: empty", "2.73 (×2): empty"]}, "nearest_atoms": ["Ga 0.00 -0.49 0.74", "Co 0.00 0.49 2.94", "S 0.00 2.68 2.49", "S 1.89 -0.71 2.39", "S -1.89 -0.71 2.39", "Ga 0.00 0.42 -1.50", "Ga 1.79 -2.78 1.24", "Ga -1.79 -2.78 1.24", "Ga -1.80 -2.71 -1.23", "Ga 1.80 -2.71 -1.23", "Ga 1.77 3.50 1.28", "Ga -1.77 3.50 1.28", "Ga 3.60 0.40 1.24", "Ga -3.60 0.40 1.24"], "next_states_found": [{"higher_by_eV": {"HSE06": 0.01}, "net_spin_μB": 3, "structure": "One Ga lies 0.48 Å inwards and 0.88 Å sideways from a site of Ga, with 1 Co at 2.40 Å, 1 Ga at 2.41 Å and 2 S at 2.51 Å. From it, that site's other neighbours are 1 S at 3.65 Å. One Co lies 1.70 Å outwards and 0.11 Å sideways from a site of Ga, with 3 S at 2.24 and 2.30 (×2) Å and 1 Ga at 2.40 Å."}, {"higher_by_eV": {"HSE06": 0.08}, "net_spin_μB": 1, "structure": "One Co lies 0.20 Å beyond the sheet's outer plane of atoms, in a hollow, with 3 S at 2.17, 2.25 and 2.45 Å and 3 Ga at 2.28, 2.53 and 2.78 Å. Of the host's atoms, these have drawn apart: Ga–S from 2.33 to 3.16 Å."}]}, {"charge": -1, "method": "HSE06", "net_spin_μB": 2, "structure": "One Ga lies 0.61 Å inwards and 1.14 Å sideways from a site of Ga, with 3 Ga at 2.41 and 2.76 (×2) Å, 1 Co at 2.47 Å and 2 S at 2.66 Å. From it, that site's other neighbours are 1 S at 3.91 Å. One Co lies 1.56 Å outwards and 0.06 Å sideways from a site of Ga, with 3 S at 2.26 and 2.29 (×2) Å and 1 Ga at 2.47 Å.", "largest_moments_μB": ["Co 1.93"], "Bader_charges_e": ["Ga +0.30", "Co +0.59"], "one_electron_levels_in_the_gap_eV": {"HSE06": ["0.05 (×2): up, filled, 62% on S, 34% on Ga", "1.72: up, filled, 63% on Ga, 36% on S", "0.28: down, filled, 67% on Co, 19% on S, 14% on Ga", "0.32 (×2): down, filled, 51% on Co, 30% on S, 19% on Ga", "1.72: down, filled, 63% on Ga, 35% on S"], "r²SCAN+rVV10 with spin–orbit coupling": ["0.03 (×4): filled", "1.10 (×4): filled", "1.30 (×2): filled", "1.61 (×2): filled", "1.65 (×2): filled"]}, "charge_correction_eV": 0.75, "nearest_atoms": ["Ga 0.00 -0.78 0.64", "Co 0.00 0.42 2.81", "S 0.00 2.66 2.50", "S 1.94 -0.75 2.46", "S -1.94 -0.75 2.46", "Ga 0.00 0.55 -1.38", "Ga 1.78 -2.80 1.27", "Ga -1.78 -2.80 1.27", "Ga 1.80 -2.73 -1.18", "Ga -1.81 -2.73 -1.18", "S 1.83 -0.70 -2.35", "S -1.84 -0.70 -2.35", "S 0.00 -3.88 2.35", "Ga -1.74 3.45 1.25", "Ga 1.74 3.45 1.25", "Ga -3.58 0.35 1.26", "Ga 3.58 0.35 1.26"], "next_states_found": [{"higher_by_eV": {"HSE06": 0.55}, "net_spin_μB": 2, "structure": "One S lies 0.71 Å outwards and 0.68 Å sideways from a site of S, with 1 Co at 2.21 Å and 2 Ga at 2.31 and 2.35 Å. From it, that site's other neighbours are 1 Ga at 3.34 Å. One Co lies 0.34 Å beyond the sheet's outer plane of atoms, in a hollow, with 2 S at 2.21 Å and 2 Ga at 2.32 and 2.61 Å. Of the host's atoms, these have drawn apart: Ga–S from 2.33 to 3.14 Å."}, {"higher_by_eV": {"HSE06": 0.81}, "net_spin_μB": 0, "structure": "One Co lies 2.29 Å from the sheet's middle plane, in a hollow, with 3 S at 2.16 (×2) and 2.42 Å and 3 Ga at 2.20 and 2.40 (×2) Å."}]}], "lowest_neutral_shapes_of_the_search": [{"method": "r²SCAN+rVV10, roughly, in the small cell", "above_the_lowest_eV": 0.0, "net_spin_μB": 1, "structure": "One Co lies 0.06 Å beyond the sheet's outer plane of atoms, in a hollow, with 3 S at 2.13, 2.22 and 2.32 Å and 3 Ga at 2.28, 2.40 and 2.58 Å. Of the host's atoms, these have drawn apart: Ga–S from 2.33 to 2.88 Å."}, {"method": "r²SCAN+rVV10, roughly, in the small cell", "above_the_lowest_eV": 0.28, "net_spin_μB": 1, "structure": "One Co lies 0.45 Å beyond the sheet's outer plane of atoms, in a hollow, with 1 Ga at 2.15 Å and 3 S at 2.15 (×2) and 2.63 Å. Of the host's atoms, these have drawn apart: Ga–S from 2.33 to 3.13 Å and Ga–S from 2.33 to 3.14 Å."}, {"method": "r²SCAN+rVV10, roughly, in the small cell", "above_the_lowest_eV": 0.29, "net_spin_μB": 1, "structure": "One Ga lies 0.48 Å inwards and 0.86 Å sideways from a site of Ga, with 1 Co at 2.36 Å, 2 Ga at 2.39 and 2.90 Å and 2 S at 2.53 and 2.55 Å. From it, that site's other neighbours are 1 S at 3.54 Å. One Co lies 1.68 Å outwards and 0.08 Å sideways from a site of Ga, with 3 S at 2.20 and 2.25 (×2) Å and 1 Ga at 2.36 Å."}, {"method": "r²SCAN+rVV10, roughly, in the small cell", "above_the_lowest_eV": 0.8, "net_spin_μB": 3, "structure": "One Co lies 1.23 Å beyond the sheet's outer plane of atoms, in line with a site of Ga along the normal, with 3 S at 2.38 Å and 1 Ga at 2.44 Å."}], "run_times": ["r²SCAN+rVV10 single point in our DFT code (48 atoms): 14 s on 4 vCPUs (AMD EPYC).", "r²SCAN+rVV10 rough relaxations of the search, up to eight in turn, in our DFT code, 21 runs (49 atoms): 78 to 5,436 s each on 4 vCPUs (AMD EPYC 9755).", "relaxations with a learned potential, and not DFT (49 atoms): 6 s on one shared H100.", "r²SCAN+rVV10 single point in our DFT code, 7 runs (144 to 145 atoms): 40 to 408 s each on 16 vCPUs (AMD EPYC, AMD EPYC 9755).", "r²SCAN+rVV10 relaxation in our DFT code, 21 runs (145 atoms): 255 to 999 s each on 16 vCPUs (AMD EPYC 9755, Intel Xeon 6975P-C, Intel Xeon Platinum 8488C).", "HSE06 single point in our DFT code (144 atoms): 14 s on one H200.", "HSE06 relaxation in our DFT code, 25 runs (145 atoms): 16 to 84 s each on one H100.", "HSE06 search for a lower electronic state in our DFT code, 6 runs (145 atoms): 56 to 84 s each on one H100.", "r²SCAN+rVV10 search for a lower electronic state in our DFT code, 6 runs (145 atoms): 738 to 1,303 s each on 16 vCPUs (AMD EPYC 9755).", "screened hybrid single point in our DFT code (144 atoms): 36 s on one H200.", "screened hybrid single point with a search for a lower electronic state in our DFT code, 5 runs (145 atoms): 189 to 268 s each on one H100.", "rev-vdW-DF2 single point in our DFT code (144 atoms): 43 s on 16 vCPUs (AMD EPYC).", "rev-vdW-DF2 relaxation with a search for a lower electronic state in our DFT code, 5 runs (145 atoms): 253 to 762 s each on 16 vCPUs (AMD EPYC 9755).", "r²SCAN+rVV10 spin–orbit single point in our DFT code (144 atoms): 14 s on one H200.", "r²SCAN+rVV10 spin–orbit single point with a search for a lower electronic state in our DFT code, 5 runs (145 atoms): 26 to 57 s each on one H100.", "r²SCAN+rVV10 search for a lower electronic state in our DFT code, in which at least one calculation stopped for want of memory (145 atoms): 441 s on 16 vCPUs (AMD EPYC 9755).", "r²SCAN+rVV10 search for a lower electronic state in our DFT code (145 atoms): 27 s on one H100."]}